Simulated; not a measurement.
{"property": "adsorption energy", "adsorbate": "AlMe2Cl", "adsorbate_name": "chlorodimethylaluminium", "adsorbate_formula": "C2H6AlCl", "surface": "bare amorphous HfO₂", "series": ["Adsorption of the methylaluminium chlorides on bare amorphous HfO₂, changing the number of Cl", "Adsorption of compounds of Al on bare amorphous HfO₂, changing the ligands", "Adsorption of AlMe2Cl on bare HfO₂, changing its form and face", "Adsorption of AlMe2Cl on amorphous HfO₂, changing how the surface is ended"], "definition": "The energy of the slab with one adsorbate, less those of the relaxed clean slab and the free adsorbate, so that a negative one means binding. It has no zero-point, thermal or spin–orbit term.", "method": "Plane-wave PAW DFT, with a dipole correction and Gaussian smearing of 0.01 eV, extrapolated to none. r²SCAN+rVV10 relaxed the slabs at a cutoff of 570 eV with the Γ point. rev-vdW-DF2, RPBE-D3, HSE06-D3 and ωB97M-V are self-consistent single points on those structures, at 510 eV (570 for ωB97M-V). D3 is the dftd3 library's, with zero damping for RPBE and Becke–Johnson damping for HSE06. The free adsorbate is in a box, at Γ, relaxed from a conformer that the learned potential OrbMol chose. The DFT code's cutoffs are the middle of a smooth edge, and its single points have its search for lower electronic states. The slab's runs have no spin, and that with the adsorbate was tested for a magnetic state.", "slab": "The slab was cut from a glass that the learned potential PET-MAD-S 1.6 quenched from the melt, and that r²SCAN+rVV10 relaxed to zero stress. Its lower part is held, and carries three split water molecules. That potential placed the water, and annealed the slab, and r²SCAN+rVV10 then chose among several forms. Its cell has 59 O, 28 Hf and 6 H, and one adsorbate on one side, which is 0.84 per nm².", "search": "The learned potential PET-MAD with D3 and another learned potential proposed poses from 240 starts and 48 further moves. DFT took a few steps in 10 trials, and went on to relax 3. The search was for the whole molecule, and didn't look for its reactions, whose products may lie much lower. Starts were put in contact, so a barrier may lie between the gas and a structure here.", "known_errors": "Against 25 measured energies of small molecules on bare MgO, TiO₂ and ZnO, r²SCAN+rVV10 passed our check. It missed them by 0.12 eV on average (20% of their mean), always binding too strongly, and changes between like cases by 0.08 eV (23%). The other methods' errors in the energies were 9% in rev-vdW-DF2, 17% in RPBE-D3, 24% in HSE06-D3 and 19% in ωB97M-V. None of those adsorbates had Al or Cl, so this case counts as unchecked. In 76 adsorptions of molecules on silicon and, less often, its oxide and nitride, mostly weak ones, the mean differences from our values corrected to CCSD(T) were 8% (0.05 eV) for r²SCAN+rVV10, 10% for rev-vdW-DF2, 12% for ωB97M-V, 15% for RPBE-D3 and 17% for HSE06-D3. In 70 random cases, two searches that were at least as thorough as this one differed by over 0.05 eV in five (by up to 1.2 eV, or about 50%), and in a sixth only one of them found a minimum with the molecule whole. So a lower structure is missed in a few per cent or more. In 25 cases, 1.3 to 2 times the area moved the energy by 0.02 eV on average (1%), and 0.19 at most. In 27 cases on nine crystalline faces, a slab half as thick again moved it by 0.01 eV on average (1%) and 0.08 at most, but on rutile TiO₂(110) the thickness moved it by up to 0.3 eV (12%). ", "notes": ["This is one patch of 1.2 nm² of one glass, whose sites differ from each other and from other patches'.", "The energies count from a single molecule, but its vapour can be largely dimers or larger clusters, from which it would bind less strongly."], "adsorption_energy_eV": {"r²SCAN+rVV10": -3.27, "rev-vdW-DF2": -2.89, "RPBE-D3": -2.69, "HSE06-D3": -3.41, "ωB97M-V": -3.36}, "agreement": "The 5 functionals agree on the sign. They span 0.72 eV, or 22% of r²SCAN+rVV10's value.", "the_same_from_half_of_[AlMe2Cl]2_eV": {"r²SCAN+rVV10": -2.55, "rev-vdW-DF2": -2.25, "RPBE-D3": -2.12, "HSE06-D3": -2.71, "ωB97M-V": -2.67}, "log10_of_the_desorption_rate_per_s": {"about": "Only an estimate, which takes the binding energy for the barrier. Its prefactor of 1e16 per second is assumed, and could be off by two or three powers of ten. Each 0.1 eV of error in the energy is about another, and r²SCAN+rVV10 mostly binds too strongly, so the true rate is probably higher, and may lie outside the range. A reaction may come first.", "150 °C": {"r²SCAN+rVV10": -23, "range_over_the_functionals": [-25, -16]}, "300 °C": {"r²SCAN+rVV10": -13, "range_over_the_functionals": [-14, -8]}}, "in_r²SCAN+rVV10": {"geometry": {"about": "A bond here is a distance within 0.4 Å of the sum of two covalent radii, or 0.3 Å with H.", "binding": "Its Cl is bonded to 1 Hf of the surface; its Al is bonded to 1 O of the surface.", "bonds_to_the_surface": {"adsorbate Cl (which had bonds to 1 Al) to surface Hf (which had bonds to 5 O)": {"ang": [2.52], "bond_index_ICOBI": [0.6]}, "adsorbate Al (which had bonds to 2 C and 1 Cl) to surface O (which had bonds to 2 Hf)": {"ang": [1.79], "bond_index_ICOBI": [0.58]}}, "height_of_its_lowest_Cl_over_the_outermost_O_ang": 0.55, "its_most_changed_bonds_free_and_adsorbed_ang": {"Al–Cl": [[2.112, 2.422]], "Al–C": [[1.937, 1.956], [1.937, 1.953]]}, "angles_free_and_adsorbed_deg": {"at its bonded Al": [[116.4, 116.5, 127.1], [100.8, 106.8, 123.6]]}, "largest_move_in_the_slab_but_for_H_ang": {"O": 0.22}, "shortest_distance_to_its_periodic_images_ang": 6.29}, "parts_of_the_energy_eV": {"straining_the_slab": 0.86, "straining_the_adsorbate": 1.11, "between_its_periodic_images_without_the_slab": -0.02, "joining_the_two_in_those_shapes": -5.22}, "rVV10's_term_within_the_whole_eV": -0.38, "bader_charges_e": {"net_on_the_adsorbate's_atoms": 0.11, "at_its_closest_bonds_before_and_after": {"adsorbate Cl (which had bonds to 1 Al)": [-0.85, -0.77], "surface Hf (which had bonds to 5 O)": [2.67, 2.69], "adsorbate Al (which had bonds to 2 C and 1 Cl)": [2.36, 2.43], "surface O (which had bonds to 2 Hf)": [-1.26, -1.5]}}, "dipole_of_the_free_adsorbate_debye": 2.09, "shift_of_the_vacuum_level_on_adsorption_eV": 0.32, "other_relaxed_structures": [{"binding": "Its Cl is bonded to 1 Hf of the surface; its Al is bonded to 1 O of the surface.", "closest_bonds": ["adsorbate Cl (which had bonds to 1 Al) to surface Hf (which had bonds to 6 O), 2.53 Å", "adsorbate Al (which had bonds to 2 C and 1 Cl) to surface O (which had bonds to 2 Hf), 1.80 Å"], "energy_from_the_same_zero_eV": -3.08}, {"binding": "Its Al is bonded to 1 O of the surface; its Cl is bonded to 1 Hf of the surface; 1 of its C is bonded to 1 Hf of the surface; 1 of its H is bonded to 1 Hf of the surface.", "closest_bonds": ["adsorbate Al (which had bonds to 2 C and 1 Cl) to surface O (which had bonds to 2 Hf), 1.78 Å", "adsorbate Cl (which had bonds to 1 Al) to surface Hf (which had bonds to 5 O), 2.73 Å"], "energy_from_the_same_zero_eV": -2.9}], "structure": {"about": "In Å, from the slab's nearest atom, with z along the outward normal.", "cell_ang": [[11.045, 0.0, 0.0], [-0.301, 10.819, 0.0], [0.0, 0.0, 32.0]], "adsorbate": ["Al -0.42 -0.82 1.54", "C -2.31 -0.67 2.03", "H -2.78 -1.65 2.13", "H -2.86 -0.13 1.26", "H -2.45 -0.15 2.98", "C 1.05 -0.48 2.79", "H 2.03 -0.77 2.38", "H 0.92 -1.03 3.73", "H 1.11 0.58 3.06", "Cl -0.02 -3.14 0.98"], "nearest_atoms_of_the_slab": ["O 0.00 0.00 0.00", "Hf -1.05 -3.72 -1.25", "O -2.10 -1.93 -0.86", "O 3.23 0.45 0.00", "O -4.47 -0.08 -1.25", "O 0.28 -5.29 -1.34", "O -1.85 1.54 -1.57", "O -0.05 -2.42 -2.43", "Hf -0.82 -0.41 -1.90", "Hf 1.55 1.39 -0.41", "O 1.06 3.13 0.43", "O -2.19 -5.56 -0.84", "Hf -3.90 -1.98 -1.88", "O 3.14 -4.83 -0.34"]}}, "orbital_levels_from_the_vacuum_eV": {"about": "A thin slab's edges differ from a thick crystal's, and may be those of either face. An empty level within 1.2 eV of the vacuum is left out.", "r²SCAN+rVV10": {"clean_slab_over_the_whole_zone": {"highest_filled": -7.07, "lowest_empty": -2.8}, "free_adsorbate": {"highest_filled": -6.88}, "with_the_adsorbate_on_the_mesh": {"highest_filled": -6.47, "lowest_empty": -3.01, "shares_of_those_on_the_adsorbate": [0.95, 0.0]}}, "HSE06": {"clean_slab_over_the_whole_zone": {"highest_filled": -7.76, "lowest_empty": -2.43}, "free_adsorbate": {"highest_filled": -7.51}, "with_the_adsorbate_on_the_mesh": {"highest_filled": -7.07, "lowest_empty": -2.61, "shares_of_those_on_the_adsorbate": [0.95, 0.01]}}}, "runs_below": "They are those on the slab with its adsorbate, and any that ran out of memory. The references' had like inputs, and are left out with their warnings. The first steps were stopped after six on purpose, which the DFT code can call a failure.", "run_times": ["relaxations with a learned potential, and not DFT (103 atoms): 40 s on one shared H100.", "search for poses with the learned potential PET-MAD-S 1.6.0 and D3 (103 atoms): 1,367 s on 16 vCPUs (AMD EPYC).", "r²SCAN+rVV10 first steps from several poses in the DFT code, 3 runs (103 atoms): 292 to 724 s each on 8 vCPUs (AMD EPYC).", "r²SCAN+rVV10 relaxation, 3 runs (103 atoms): 112 to 142 s each on 8 vCPUs (AMD EPYC).", "run in the DFT code that needed more memory, 4 runs: 62 to 353 s each on 8 vCPUs (AMD EPYC).", "r²SCAN+rVV10 single point, 3 runs (103 atoms): 156 to 203 s each on 16 vCPUs (AMD EPYC).", "rev-vdW-DF2 and RPBE single points (103 atoms): 77 s on 8 vCPUs (AMD EPYC).", "HSE06 single point (103 atoms): 16 s on one H200.", "ωB97M-V single point (103 atoms): 27 s on one H200."]}